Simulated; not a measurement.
{"formula": "Cs2CuNbSe4", "space_group": "Fddd", "property": "the band gap in LAK, TASK, mTASK or HLE17, semilocal stand-ins for a hybrid", "method": {"name": "a meta-GGA made for gaps, starting from the crystal as relaxed in r²SCAN+rVV10", "program": "VASP 6.6.1", "settings": {"functional": "mTASK"}, "run_in": "mTASK", "in_general": "Each meta-GGA is self-consistent on the ground state's structure and magnetic order, without spin–orbit coupling. Against measured gaps, our mean signed errors for s–p semiconductors and for insulators over 4.5 eV were: TASK +0.1 and −0.5 eV, mTASK +0.4 and +0.5, LAK −0.2 and −2.4, HLE17 −0.3 and −1.7, and r²SCAN −0.6 and −2.5. All were low for oxides with empty d shells, and TASK averaged −0.7 in oxides and fluorides. VASP gives the levels, and our own scripts find the band edges. Any check in GPAW calls Libxc through a wrapper of our own for LAK and HLE17, and makes some of its PAW files afresh."}, "values": {"band_gap_in_mTASK_in_eV": 2.33, "excess_of_the_least_direct_gap_over_the_band_gap_in_mTASK_in_eV": 0.27}, "structure": {"origin_choice": 2, "cell": {"a": 5.773, "b": 14.454, "c": 25.259}, "sites": [["Cs", "16g", 0.125, 0.125, 0.4461], ["Cu", "8a", 0.125, 0.125, 0.125], ["Nb", "8b", 0.125, 0.125, 0.625], ["Se", "32h", 0.1219, 0.2796, 0.9295]], "relaxed_in": "r²SCAN+rVV10", "starting_structure": "a measured one from the Crystallography Open Database"}, "notes_on_the_results": {"notes": ["Band gap in mTASK, by VASP, on the structure that r²SCAN+rVV10 gave: 2.33 eV, indirect, from a point near k = (0.56, 0, 0) to the zone-boundary point k = (0, 0, 1). The least direct gap is 2.60 eV, at a point near k = (0.6, 0, 0). Here k is in the reciprocal axes of the conventional cell.", "Band gap in r²SCAN+rVV10 itself, by our DFT code in the ground state: 1.87 eV, indirect, from a point near k = (0.57, 0.08, 0.08) to Γ."]}, "run_times": {"this_calculation": ["VASP, mTASK ground state and band-edge search (16 atoms, 20 k-points): 15 min on 16 vCPUs (AMD EPYC)."]}}